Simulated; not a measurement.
{"fragment": "CHCHCHCC", "formula": "C5H3", "face": "Ir(100)", "about": "Part of a network of reactions for the thermal atomic layer deposition of Ir on itself. The slab was cut from the crystal at rev-vdW-DF2's lattice (a = 3.859 Å), and is 7.7 Å thick, with its lowest 60% of atoms held. In rev-vdW-DF2 its surface energy is 22% above that of the lowest face that was tried, (111). In rev-vdW-DF2's tests of this slab with Cl, CO and an adatom, a finer k-mesh than the energies' moved an energy of adsorption by up to 0.009 eV (0.5%), a wider cell (where the site was the same) by 0.02 eV (0.9%), and more held layers by 0.06 eV (3.3%), where the percentages are of those energies' mean size. This face is as it was cut. A real clean Ir(100) takes on a denser, nearly hexagonal top layer, which many adsorbates undo, and which wasn't calculated.", "method": "Plane-wave PAW DFT. rev-vdW-DF2 made the structures and vibrations, from starts that learned potentials proposed, and r²SCAN+rVV10, optB88-vdW and RPBE are single points on those structures. optB88-vdW is close kin to rev-vdW-DF2, so their agreement shows little, and RPBE has no dispersion, so it binds large fragments too weakly. A star marks what is adsorbed. Each fragment is alone in its cell on a clean face, where a film that grows is crowded and rough. Energies are electronic, with no zero-point energy unless they say so. The slab is Ir80, with its lowest 48 atoms held, in a cell of 1.19 nm² by 25 Å, with a dipole correction. Its k-mesh is 2×2 shifted for structures and 3×3 shifted for energies, which are extrapolated from a Gaussian smearing of 0.2 eV. Each energy had a search for lower electronic states. rev-vdW-DF2's also tested for a magnet, and the other methods have spin only where it found one. Free molecules and solids were relaxed in rev-vdW-DF2 too, in cells and meshes of their own, and each method has one cutoff for them and the slab. Atoms count as bonded within 1.22 times the sum of their covalent radii plus 0.1 Å, and hollows of different stacking aren't told apart. Wavenumbers are with the slab held still, so by the reduced mass the stretch of a bond to one of its atoms is too low, by up to about half where that atom is much the lighter.", "search": "The learned potential PET-MAD relaxed 112 starts, which were made by docking it at random sites. It then tried 96 changes to the lowest. Another learned potential relaxed 144 more starts. DFT relaxed 4 of the proposed structures.", "known_errors": ["Against 9 binding energies of H, O and small molecules on Ru, Rh and Ir, derived from measurements, the mean absolute error was 0.33 eV (29% of the mean size) in rev-vdW-DF2, 0.49 (43%) in r²SCAN+rVV10, 0.33 (29%) in optB88-vdW and 0.29 (25%) in RPBE. In rev-vdW-DF2, all of them were too strong. RPBE's error is mostly that of NH₃ and two alkanes, which it binds too weakly or not at all. In rev-vdW-DF2, 7 differences between them of over 0.2 eV (0.61 on average) were 25% off, and 100% had the right sign. So rev-vdW-DF2 missed our pass mark (0.2 eV and 25%, with differences under 50% off and 85% right in sign). Trends between faces are barely tested. No measured case had a halogen, a precursor or a large ligand, or was on Mo or a compound.", "A random 75 early fragments were searched again, about three times as hard and from another seed. In rev-vdW-DF2 that found a state over 0.1 eV lower (3% of a mean formation energy) in 6 of them, by at most 0.8 eV. The larger ones among them had had about 50 to 65 starts on PET-MAD, where later ones have 112."], "first_starts_that_became_something_else_on_PET-MAD": {"CCHCHCC* + H*": 15, "CHCCHCC* + H*": 3, "cyclo[CCCHCHCH]*": 2}, "formation_energy_eV": {"reaction": "5 CH4(g) → CHCHCHCC* + 8.5 H2(g)", "rev-vdW-DF2": 4.05, "r²SCAN+rVV10": 4.42, "optB88-vdW": 4.22, "RPBE": 5.85, "range": "1.80 eV, 39% of their mean size (0.37 eV without RPBE)", "signs": "agree"}, "in_rev-vdW-DF2": {"bonded": "C to 2 Ir (×3); C to 1 Ir (×2)", "bonds_to_the_slab_Å": {"C1–Ir(s)": [1.98, 2.0], "C2–Ir(s)": [2.02, 2.18], "C3–Ir(s)": [2.18], "C5–Ir(s)": [2.31], "C7–Ir(s)": [2.02, 2.19]}, "own_bonds_Å": {"C1–C2": 1.43, "C2–C3": 1.44, "C3–H4": 1.1, "C3–C5": 1.46, "C5–H6": 1.1, "C5–C7": 1.43, "C7–H8": 1.1}, "bader_charge_e": -0.68, "bader_charges_e": {"C1": -0.29, "C2": -0.23, "C3": -0.05, "H4": 0.07, "C5": -0.06, "H6": 0.06, "C7": -0.24, "H8": 0.06}, "work_function_eV": {"clean": 5.81, "with_it": 5.19}, "d_band_centre_of_the_bonded_atoms_when_clean_eV": -2.02, "largest_move_of_a_slab_atom_Å": 0.15, "wavenumbers_cm-1": "180 254 323 341 391 447 469 509 528 585 705 787 849 899 916 1040 1157 1222 1255 1366 1389 2988 3021 3039", "poses_and_their_eV_above_it_on_the_structures_mesh": [["C to 2 Ir (×3); C to 1 Ir (×2)", 0.0], ["C to 2 Ir (×3); C to 1 Ir (×2)", 0.29], ["C to 2 Ir (×3)", 0.53], ["C to 2 Ir (×3)", 0.59]], "structure_Å": "C1 0.00 0.00 1.19; C2 -0.07 -1.39 1.50; C3 0.91 -2.24 2.12; H4 1.61 -1.76 2.82; C5 0.86 -3.70 2.19; H6 1.52 -4.11 2.95; C7 -0.11 -4.61 1.66; H8 -0.18 -5.55 2.23; Ir(s) -1.36 0.94 0.10; Ir(s) 1.40 0.93 0.11; Ir(s) -1.44 -1.81 0.07; Ir(s) 1.52 -1.82 0.07; Ir(s) 1.45 -4.56 0.13; Ir(s) -1.37 -4.52 0.08"}, "run_times": ["a search for a fragment's poses with the learned potential PET-MAD (88 atoms): 901 s on 16 vCPUs (AMD EPYC).", "relaxations with a learned potential, and not DFT (88 atoms): 22 s on one shared H100.", "rev-vdW-DF2 relaxation of a slab, 5 runs (80 to 88 atoms): 58 to 209 s each on 16 vCPUs (AMD EPYC, Intel Xeon).", "rev-vdW-DF2 single point on a slab, with a search for lower electronic states, 3 runs (80 to 88 atoms): 29 to 641 s each on 16 vCPUs (AMD EPYC).", "r²SCAN+rVV10 single point on a slab, with a search for lower electronic states, 2 runs (80 to 88 atoms): 193 to 766 s each on 16 vCPUs (AMD EPYC, Intel Xeon).", "optB88-vdW single point on a slab, with a search for lower electronic states, 2 runs (80 to 88 atoms): 49 to 55 s each on 16 vCPUs (AMD EPYC).", "RPBE single point on a slab, with a search for lower electronic states, 2 runs (80 to 88 atoms): 56 to 173 s each on 16 vCPUs (AMD EPYC, Intel Xeon).", "rev-vdW-DF2 force constants of an adsorbate by finite differences in the DFT code, 2 runs (88 atoms): 549 to 797 s each on 16 vCPUs (AMD EPYC, Intel Xeon)."]}